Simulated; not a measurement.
{"film": "amorphous In–Zn oxide (In:Zn = 1:2)", "defect": "two H in an oxygen vacancy", "method": "Plane-wave PAW DFT in VASP 6.6.1, with the potentials In_d, Ga_d_GW, Zn, O and H, at 450 eV, in a periodic amorphous cell of about 72 metal atoms, made self-consistent at the one k-point (¼, ¼, ¼). Each run begins with a rough one in PBEsol, which in a charged cell gives a BRMIX warning, as it starts from neutral atoms. Every run is a single point at a structure that r²SCAN relaxed in our DFT code, in a cell that a learned potential had quenched. A defect's structure is a minimum from a search about one site. It needn't be the lowest there, nor its charge the stable one. The cell has one defect for about 100 O, and a uniform background cancels any charge. Its O are matched to the perfect film's by the least movement, which also names any vacant site, and a distance from the defect is from the nearest of that site and its H. r²SCAN and LAK are meta-GGAs, and HSE06 is a screened hybrid. A quadrupole coupling, as NMR sees it, is C_Q = eQV_zz/h, where V_zz is the largest principal value in size of the electric field gradient at the nucleus, with the atoms at rest and no spin. η is that tensor's asymmetry, from 0 to 1, and near 1 the sign of C_Q means little. Q is 2.85783 for ²H, −25.58 for ¹⁷O, 772 for ¹¹⁵In, 107 for ⁷¹Ga and 122 for ⁶⁷Zn, in mb (Pyykkö, Mol. Phys. 116, 1328, 2018), the last good to 8%. The cores are frozen, so their polarisation is left out. The atoms described are any H, any hydroxyl's O, the nearest metal to any H on metal and, where electrons are trapped, the nearby metal or pair of metals whose spheres gain most s electrons in r²SCAN. Beside an H, those must also match the metals that hold the electrons in our DFT code. If that leaves no O or no metal, the most changed one is added, which is that within 4 Å whose 1s level the defect moves most, up or down. In, Ga and Zn count as bonded to O within 2.65, 2.35 and 2.5 Å, and to H within 2.45, 2.2 and 2.25, and H to O within 1.3.", "film's_making": "The film is modelled by 7 cubic, periodic and stoichiometric cells of 156 atoms, with no surface and no hydrogen of their own. A learned potential cooled each from a melt, at 10 K/ps from 1,900 to 700 K, at no pressure. 1 more of this film's cells was dropped for beginning to crystallise. r²SCAN relaxed the cells to zero pressure, though a cube keeps a shear stress of about 1 GPa, and aged them: it put a vacancy (neutral, and +2) or a proton at each O, or a hydride beside each metal atom, relaxed, undid that and relaxed again, and kept any form that was over 0.04 eV lower with no O–O or metal–metal bond. A wider search can still find lower ones. A sputtered or ALD film isn't made so, and its structure may differ.", "known_errors": "Against PySCF's r²SCAN with all electrons in 11 small molecules, the gradients at In, Ga and Zn were on average 10 to 12% too small with the usual potentials, and 2 to 4% with semicore ones, which free the next s and p shells. With either they were about 4% too small at O, and 3% too large at H. In four cells of amorphous InGaZnO₄, semicore potentials raised In's by 10%, Ga's by 9% and Zn's by 4%. No value here is corrected for that. In five defects' cells with the usual potentials, a cutoff of 600 eV or four k-points moved an element's in r²SCAN by under 1% on average. No larger cell was tried, and no second code has repeated a film.", "lab_check": "Against seven measured couplings of Zn, Ga and O in crystalline oxides and hydroxides, r²SCAN's median miss was 20%, which misses our bar of 15%, LAK's 20% and HSE06's 18%. r²SCAN's were 20 to 26% too small at three Ga, 43% at the one Zn, and up to 17% too large at three O. With semicore potentials, which we tried afterwards, its median miss was 18%. We found none at In or H, or in a film.", "series": "Quadrupole couplings: pairs of H in oxygen vacancies in amorphous In–Zn oxide (In:Zn = 1:2)", "cell": {"name": "cell 5, site 74", "atoms_with_no_defect": "In24 Zn48 O84", "side_Å": 12.48, "film's_density_g/cm³": 6.17}, "charge": "+2", "hydrogen_is": "one H on metal and a hydroxyl", "metals_about_the_vacant_site_in_the_perfect_film": "InZn3", "atoms_within_4_Å_of_the_defect_or_described_below,_by_their_numbers_in_this_cell,_xyz_in_Å": "the vacant site: 0.12 0.55 0.22; H 155: 0.00 0.00 0.00; H 156: -2.48 -1.37 0.03; O 121: -3.36 -1.72 -0.17; Zn 45: 1.62 -0.03 -0.45; In 5: -1.25 0.91 -1.04; O 99: -0.39 2.36 0.60; Zn 62: -0.22 -1.03 1.68; O 91: -0.96 -2.65 0.66; In 4: -3.06 -3.42 1.14; O 146: -1.31 -0.93 -2.07; Zn 24: -3.13 -1.68 -2.34; O 140: 1.89 -1.01 1.30; In 20: -4.72 -0.01 -0.10; O 75: 1.45 -1.78 -1.33; O 137: -3.04 1.29 -0.05; O 153: -1.49 0.35 2.41; Zn 31: -0.35 -2.56 -1.21; Zn 70: 0.90 2.51 1.98; O 131: -2.91 -2.22 3.03; O 147: 3.00 1.19 -0.86; O 97: -4.32 -0.20 -2.33; In 12: -2.23 2.23 1.71; Zn 25: -3.44 -0.31 3.01; O 148: -1.00 2.56 -2.23; O 112: 1.26 1.27 3.39; Zn 47: 2.46 -2.54 0.17; O 103: -5.18 -0.22 2.04; In 8: 2.87 0.26 2.64; In 1: -0.62 4.07 -0.70; O 80: -2.86 -5.10 -0.21; O 128: 2.34 3.46 1.12; O 150: -3.19 -3.34 -3.20; O 114: -5.13 -3.52 1.83; Zn 26: 2.68 3.28 -0.78; O 74: 0.29 -2.27 3.15; O 138: -5.35 -3.84 -0.98; Zn 53: -0.76 -0.35 -3.90", "nuclei": [{"nucleus": "²H of atom 155", "is": "an H on metal", "neighbours_(and_how_many_O_each_metal_has)": "Zn at 1.68 Å (3 O), In at 1.86 Å (4 O), Zn at 1.99 Å (4 O); nearest O at 2.46 and 2.50 Å", "C_Q_MHz": {"r²SCAN": 0.049, "LAK": 0.051, "HSE06": -0.052}, "η": {"r²SCAN": 1.0, "LAK": 0.98, "HSE06": 0.94}}, {"nucleus": "²H of atom 156", "is": "a hydroxyl's H", "neighbours_(and_how_many_O_each_metal_has)": "nearest O at 0.970 and 2.08 Å; its O has In at 2.17 Å (6 O), In at 2.18 Å (6 O), Zn at 2.19 Å (4 O)", "C_Q_MHz": {"r²SCAN": 0.286, "LAK": 0.287, "HSE06": 0.289}, "η": {"r²SCAN": 0.04, "LAK": 0.04, "HSE06": 0.04}}, {"nucleus": "¹⁷O of atom 121", "is": "a hydroxyl's O", "neighbours_(and_how_many_O_each_metal_has)": "In at 2.17 Å (6 O), In at 2.18 Å (6 O), Zn at 2.19 Å (4 O); H at 0.970 Å", "from_the_defect_Å": 0.97, "in_the_perfect_film": "Zn at 1.96 Å (4 O), In at 2.06 Å (6 O), In at 2.06 Å (6 O)", "moved_from_there_Å": 0.08, "in_the_perfect_film_in_r²SCAN": {"C_Q_MHz": 4.26, "η": 0.41}, "C_Q_MHz": {"r²SCAN": -5.83, "LAK": -6.24, "HSE06": -5.78}, "η": {"r²SCAN": 0.41, "LAK": 0.34, "HSE06": 0.46}}, {"nucleus": "⁶⁷Zn of atom 45", "is": "the nearest metal to an H on metal", "neighbours": "O at 1.88, 1.96 and 2.02 Å; H at 1.68 Å; nearest metal Zn at 2.72 Å", "from_the_defect_Å": 1.68, "in_the_perfect_film": "O at 1.90, 1.92, 1.94 and 2.06 Å; nearest metal Zn at 2.66 Å", "moved_from_there_Å": 0.17, "in_the_perfect_film_in_r²SCAN": {"C_Q_MHz": 23.1, "η": 0.47}, "C_Q_MHz": {"r²SCAN": -23.2, "LAK": -23.4, "HSE06": -24.2}, "η": {"r²SCAN": 0.44, "LAK": 0.45, "HSE06": 0.41}}], "other_atoms_within_4_Å": {"columns": "the atom (and its neighbours), its distance from the defect in Å, C_Q in MHz in the perfect film in r²SCAN, the same here in r²SCAN, LAK and HSE06, and η here in r²SCAN", "rows": ["In 5 (4 O and 1 H, was 4 O) 1.86 -209 -172 -170 -181 0.76", "O 99 (In3Zn, was In2Zn2) 1.91 -3.10 2.85 2.72 2.90 0.83", "Zn 62 (4 O and 1 H, was 5 O) 1.99 -16.2 -11.8 -12.0 -12.1 0.66", "O 91 (In2Zn2) 2.08 1.78 1.49 1.46 1.44 0.55", "In 4 (6 O) 2.40 -95 -81 -82 -87 0.88", "O 146 (InZn3) 2.45 -3.15 -2.98 -2.90 -3.09 0.54", "Zn 24 (4 O) 2.49 -21.9 33.7 34.4 34.4 0.76", "O 140 (InZn3) 2.51 -3.18 -1.94 -1.81 -2.04 0.67", "In 20 (6 O) 2.62 165 -116 -114 -120 0.61", "O 75 (Zn4) 2.65 1.93 2.00 1.92 2.05 0.56", "O 137 (In3Zn) 2.71 2.70 -2.66 -2.51 -2.78 0.96", "O 153 (InZn3) 2.73 3.13 -3.59 -3.46 -3.74 0.80", "Zn 31 (4 O) 2.73 -11.9 11.3 11.5 11.3 0.90", "Zn 70 (4 O) 2.75 13.3 25.0 25.5 25.4 0.44", "O 131 (InZn3) 3.14 -1.51 -1.47 -1.38 -1.55 0.26", "O 147 (Zn4) 3.14 1.84 2.43 2.39 2.47 0.91", "O 97 (InZn3) 3.22 1.67 2.23 2.11 2.33 0.51", "In 12 (5 O) 3.25 -284 284 282 307 0.71", "Zn 25 (4 O) 3.30 21.2 25.6 26.1 25.9 0.52", "O 148 (In4) 3.35 -2.27 -2.90 -2.68 -3.09 0.45", "O 112 (In2Zn2) 3.45 -3.24 -2.91 -2.68 -3.10 0.44", "Zn 47 (4 O) 3.54 -18.6 -17.8 -18.0 -18.7 0.07", "O 103 (In2Zn2) 3.55 2.88 3.05 2.93 3.13 0.49", "In 8 (4 O) 3.68 158 181 179 193 0.97", "In 1 (6 O) 3.70 -138 -101 -101 -106 0.90", "O 80 (In4) 3.76 1.88 1.86 1.76 1.96 0.62", "O 128 (Zn4) 3.76 -2.11 1.94 1.81 2.00 0.45", "O 150 (In3Zn) 3.85 1.29 1.36 1.28 1.38 0.88", "O 114 (InZn3) 3.86 3.79 3.71 3.61 3.84 0.30", "Zn 26 (4 O) 3.87 15.4 -13.3 -13.5 -13.5 0.97", "O 74 (In2Zn2) 3.89 -3.18 -3.08 -2.94 -3.20 0.46", "O 138 (In2Zn) 3.92 4.61 4.30 3.97 4.55 0.09", "Zn 53 (4 O) 3.99 21.1 20.8 21.3 21.2 0.70"]}, "run_times": ["r²SCAN ground state, with core levels and field gradients, in VASP, 2 runs (156 to 157 atoms): 565 to 573 s each on 16 vCPUs (AMD EPYC, Intel Xeon).", "LAK ground state, with core levels and field gradients, in VASP (157 atoms): 586 s on 16 vCPUs (AMD EPYC).", "HSE06 ground state, with core levels and field gradients, in VASP (157 atoms): 2,853 s on 16 vCPUs (AMD EPYC)."]}